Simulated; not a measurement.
{"formula": "Sr2CuO2F", "space_group": "R-3m", "property": "infrared spectrum", "method": {"name": "r²SCAN, from the harmonic vibrations at Γ and the Born charges", "program": "dft", "known_error": "In our tests of r²SCAN on 200 measured infrared and Raman lines of 41 crystals, half of the frequencies were within 1.6% and nine in ten within 7%, soft ones worst, but no intensity was compared with a measurement."}, "notes": ["By symmetry, the optical modes are 2A1g + 2Eg, seen in Raman spectra alone; and 3A2u + 3Eu, seen in infrared spectra alone.", "Only a few kinds of bond are examined in naming a mode's motion, so it may also stretch others.", "The lines are at their harmonic, transverse frequencies. Stability away from Γ wasn't calculated. Intensities are areas, averaged over directions and for a mole of the formula as it's written. A relative one has the largest as 100, and is null where symmetry forbids the line. Brackets give the direction of the field that is absorbed. Only the main shares of the kinetic energy are given.", "The remaining notes are on the crystal's structure and ground state.", "r²SCAN binds monovalent Cu in oxides too weakly against divalent Cu and the metal, by about 0.1 eV for each Cu atom in our test against measurement. So it makes Cu₂O unstable against CuO and Cu, though the real one is stable.", "r²SCAN puts Cu's and Ag's filled d levels too high, so such a compound's gap is typically 0.8 to 1.5 eV too narrow, and can close."], "values": {"infrared_active_lines": 6, "strongest_line_cm-1": 375, "its_intensity_km_per_mol": 811, "total_intensity_km_per_mol": 1913, "highest_polar_longitudinal_frequency_cm-1": 694, "lines": [{"frequency_cm-1": 63, "symmetry": "Eg", "relative_intensity": null, "raman_active": true, "kinetic_energy": "Sr 86%"}, {"frequency_cm-1": 133, "symmetry": "Eu (⊥ c)", "relative_intensity": 24, "raman_active": false, "kinetic_energy": "Cu 62%, Sr 30%"}, {"frequency_cm-1": 137, "symmetry": "Eu (⊥ c)", "relative_intensity": 21, "raman_active": false, "kinetic_energy": "F 85%"}, {"frequency_cm-1": 147, "symmetry": "A1g", "relative_intensity": null, "raman_active": true, "kinetic_energy": "Sr 99%"}, {"frequency_cm-1": 152, "symmetry": "A2u (∥ c)", "relative_intensity": 31, "raman_active": false, "kinetic_energy": "Sr 39%, Cu 36%, O 18%"}, {"frequency_cm-1": 230, "symmetry": "A2u (∥ c)", "relative_intensity": 12, "raman_active": false, "kinetic_energy": "F 85%"}, {"frequency_cm-1": 348, "symmetry": "Eg", "relative_intensity": null, "raman_active": true, "kinetic_energy": "O 86%", "motion": "turns CuO₂ groups"}, {"frequency_cm-1": 375, "symmetry": "Eu (⊥ c)", "relative_intensity": 100, "raman_active": false, "kinetic_energy": "O 89%", "motion": "bends CuO₂ groups"}, {"frequency_cm-1": 624, "symmetry": "A1g", "relative_intensity": null, "raman_active": true, "kinetic_energy": "O 99%", "motion": "stretches Cu–O symmetrically"}, {"frequency_cm-1": 644, "symmetry": "A2u (∥ c)", "relative_intensity": 48, "raman_active": false, "kinetic_energy": "O 70%, Cu 29%", "motion": "stretches Cu–O antisymmetrically"}]}, "structure": {"cell": {"a": 3.944, "c": 24.417}, "sites": [["Sr", "6c", 0, 0, 0.2318], ["Cu", "3a", 0, 0, 0], ["O", "6c", 0, 0, 0.0736], ["F", "3b", 0, 0, 0.5]], "relaxed_in": "r²SCAN", "starting_structure": "a calculated one from the Open Quantum Materials Database"}, "ground_state": {"method": "r²SCAN", "program": "dft", "energy_above_hull_meV_per_atom": 92, "magnetic_order": "none"}, "notes_on_the_results": {"notes": ["The Born charges, as means over directions and each element's atoms, are 2.45 for Sr, 0.08 for Cu, −1.78 for O and −1.42 for F. A line's dipole needn't follow from the mean Born charges, since their principal values run from −0.50 to 1.23 for Cu."]}, "run_times": {"this_property": ["r²SCAN DFPT Γ-point phonons, permittivity and Born charges with their ground state (6 atoms, 196 k-points, further k-points of its own for the field's response): 24 s on 16 vCPUs (Intel Xeon)."]}}